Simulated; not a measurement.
{"series": "The ions of IrOₙ(OH)2, in the gas", "what_changes": "the number of O ligands, n", "about": "These values are gathered from the members' own records, and the series may have further members that aren't given here. A pair of members is compared in the methods that have both. The methods disagree on it if two put it in opposite orders, each by more than any stated margin, and it's otherwise too close to tell if one is within that margin. Signs are counted likewise. A percentage is null where the mean size is within the margin. Agreement between methods doesn't show that they're right.", "quantities": [{"quantity": "the vertical ionisation energy, in eV", "methods_and_checks": ["Single points in PySCF, in a triple-zeta basis with diffuse functions (quadruple zeta for CCSD(T)), on ωB97X-D3(BJ) structures, with a shared spin–orbit shift and, unless the value is vertical, zero-point energy. A member may never have been made. The check that follows covers only the members that are marked as within it. On 24 measured vertical ionisation energies of transition metals' compounds (d⁰ and d¹⁰ halides and oxides, metallocenes and two carbonyls), ωB97M-V is off by a mean of 0.22 eV (2.3%), which passes the limit of 5% that was set beforehand, as do its trends."], "members": [{"member": "Ir(OH)2", "note": "In the reference determinant of B2GP-PLYP-D3(BJ), Ir(OH)2⁺ at the neutral's structure is a mixture of spins (⟨S²⟩ is 2.16, against 2.00 for a pure triplet), which makes B2GP-PLYP-D3(BJ) less sure. The quartet of Ir(OH)2 lies too close to its doublet to be sure of its spin. Its own record has more doubts.", "ωB97M-V": 9.07, "PBE0-D3(BJ)": 9.01, "r²SCAN-D4": 9.03, "B2GP-PLYP-D3(BJ)": 9.03, "CCSD(T)": 9.07}, {"member": "IrO(OH)2", "ωB97M-V": 9.65, "PBE0-D3(BJ)": 9.6, "r²SCAN-D4": 9.37, "B2GP-PLYP-D3(BJ)": 9.18, "CCSD(T)": 9.3}, {"member": "IrO2(OH)2", "note": "ωB97M-V is 0.65 eV from CCSD(T) for this value, so the main value is unsure. CCSD(T) is unsure, since its triples move it by 0.70 eV for this value.", "ωB97M-V": 9.86, "PBE0-D3(BJ)": 9.67, "r²SCAN-D4": 9.27, "B2GP-PLYP-D3(BJ)": 8.81, "CCSD(T)": 9.21}], "agreement": {"margin": 0.05, "all methods": {"on_each_member's_sign": {"agree": 3, "disagree": 0}, "on_each_pair's_order": {"agree": 1, "disagree": 2}}, "PBE0-D3(BJ) against ωB97M-V": {"on_each_member's_sign": {"agree": 3, "disagree": 0}, "on_each_pair's_order": {"agree": 3, "disagree": 0}, "mean_difference": -0.1, "mean_absolute_difference_as_percent_of_the_mean_size": 1.0, "mean_absolute_difference_in_changes_between_members_as_percent_of_their_mean_size": 17.7}, "r²SCAN-D4 against ωB97M-V": {"on_each_member's_sign": {"agree": 3, "disagree": 0}, "on_each_pair's_order": {"agree": 2, "disagree": 1}, "mean_difference": -0.303, "mean_absolute_difference_as_percent_of_the_mean_size": 3.2, "mean_absolute_difference_in_changes_between_members_as_percent_of_their_mean_size": 69.6}, "B2GP-PLYP-D3(BJ) against ωB97M-V": {"on_each_member's_sign": {"agree": 3, "disagree": 0}, "on_each_pair's_order": {"agree": 1, "disagree": 2}, "mean_difference": -0.52, "mean_absolute_difference_as_percent_of_the_mean_size": 5.5, "mean_absolute_difference_in_changes_between_members_as_percent_of_their_mean_size": 127.8}, "CCSD(T) against ωB97M-V": {"on_each_member's_sign": {"agree": 3, "disagree": 0}, "on_each_pair's_order": {"agree": 2, "disagree": 1}, "mean_difference": -0.333, "mean_absolute_difference_as_percent_of_the_mean_size": 3.5, "mean_absolute_difference_in_changes_between_members_as_percent_of_their_mean_size": 82.3}}}, {"quantity": "the adiabatic ionisation energy, in eV", "methods_and_checks": ["Single points in PySCF, in a triple-zeta basis with diffuse functions (quadruple zeta for CCSD(T)), on ωB97X-D3(BJ) structures, with a shared spin–orbit shift and, unless the value is vertical, zero-point energy. A member may never have been made. Each ion has the lowest form that any start reached. Other isomers weren't searched for, and may lie lower. The check that follows covers only the members that are marked as within it. On 23 measured adiabatic ionisation energies of transition metals' compounds (small oxides, carbonyls, Cp compounds and three monofluorides), ωB97M-V is off by a mean of 0.22 eV (2.9%), which passes the limit of 5% that was set beforehand, as do its trends."], "members": [{"member": "Ir(OH)2", "note": "The quartet of Ir(OH)2 lies too close to its doublet to be sure of its spin. In ωB97M-V, Ir(OH)2 is a mixture of spins (⟨S²⟩ is 0.94, against 0.75 for a pure doublet), and no energy is corrected for that.", "ωB97M-V": 8.63, "PBE0-D3(BJ)": 8.61, "r²SCAN-D4": 8.57, "B2GP-PLYP-D3(BJ)": 8.34, "CCSD(T)": 8.46}, {"member": "IrO(OH)2", "ωB97M-V": 9.33, "PBE0-D3(BJ)": 9.29, "r²SCAN-D4": 9.14, "B2GP-PLYP-D3(BJ)": 9.05, "CCSD(T)": 9.17}, {"member": "IrO2(OH)2", "note": "ωB97M-V is 0.36 eV from CCSD(T) for this value, so the main value is unsure.", "ωB97M-V": 9.56, "PBE0-D3(BJ)": 9.41, "r²SCAN-D4": 9.16, "B2GP-PLYP-D3(BJ)": 8.86, "CCSD(T)": 9.2}], "agreement": {"margin": 0.05, "all methods": {"on_each_member's_sign": {"agree": 3, "disagree": 0}, "on_each_pair's_order": {"agree": 2, "disagree": 1}}, "PBE0-D3(BJ) against ωB97M-V": {"on_each_member's_sign": {"agree": 3, "disagree": 0}, "on_each_pair's_order": {"agree": 3, "disagree": 0}, "mean_difference": -0.07, "mean_absolute_difference_as_percent_of_the_mean_size": 0.8, "mean_absolute_difference_in_changes_between_members_as_percent_of_their_mean_size": 14.0}, "r²SCAN-D4 against ωB97M-V": {"on_each_member's_sign": {"agree": 3, "disagree": 0}, "on_each_pair's_order": {"agree": 2, "disagree": 0, "too_close_to_tell": 1}, "mean_difference": -0.217, "mean_absolute_difference_as_percent_of_the_mean_size": 2.4, "mean_absolute_difference_in_changes_between_members_as_percent_of_their_mean_size": 36.6}, "B2GP-PLYP-D3(BJ) against ωB97M-V": {"on_each_member's_sign": {"agree": 3, "disagree": 0}, "on_each_pair's_order": {"agree": 2, "disagree": 1}, "mean_difference": -0.423, "mean_absolute_difference_as_percent_of_the_mean_size": 4.6, "mean_absolute_difference_in_changes_between_members_as_percent_of_their_mean_size": 45.2}, "CCSD(T) against ωB97M-V": {"on_each_member's_sign": {"agree": 3, "disagree": 0}, "on_each_pair's_order": {"agree": 2, "disagree": 0, "too_close_to_tell": 1}, "mean_difference": -0.23, "mean_absolute_difference_as_percent_of_the_mean_size": 2.5, "mean_absolute_difference_in_changes_between_members_as_percent_of_their_mean_size": 21.5}}}, {"quantity": "the adiabatic electron affinity, in eV", "methods_and_checks": ["Single points in PySCF, in a triple-zeta basis with diffuse functions (quadruple zeta for CCSD(T)), on ωB97X-D3(BJ) structures, with a shared spin–orbit shift and, unless the value is vertical, zero-point energy. A member may never have been made. Each ion has the lowest form that any start reached. Other isomers weren't searched for, and may lie lower. The check that follows covers only the members that are marked as within it. On 36 measured adiabatic electron affinities of transition metals' compounds (mostly oxides and carbonyls, with only two halides), ωB97M-V is off by a mean of 0.20 eV (9.8%), which passes the limit of 12% that was set beforehand, as do its trends."], "members": [{"member": "Ir(OH)2", "note": "The quartet of Ir(OH)2 lies too close to its doublet to be sure of its spin. In ωB97M-V, Ir(OH)2 is a mixture of spins (⟨S²⟩ is 0.94, against 0.75 for a pure doublet), and no energy is corrected for that.", "ωB97M-V": 1.88, "PBE0-D3(BJ)": 1.84, "r²SCAN-D4": 1.74, "B2GP-PLYP-D3(BJ)": 1.99, "CCSD(T)": 2.0}, {"member": "IrO(OH)2", "note": "The triplet of IrO(OH)2⁻ lies too close to its singlet to be sure of its spin.", "ωB97M-V": 1.85, "PBE0-D3(BJ)": 1.61, "r²SCAN-D4": 1.52, "B2GP-PLYP-D3(BJ)": 1.72, "CCSD(T)": 1.92}, {"member": "IrO2(OH)2", "note": "ωB97M-V is 0.35 eV from CCSD(T) for this value, so the main value is unsure.", "ωB97M-V": 2.99, "PBE0-D3(BJ)": 2.81, "r²SCAN-D4": 2.69, "B2GP-PLYP-D3(BJ)": 3.34, "CCSD(T)": 3.34}], "agreement": {"margin": 0.05, "all methods": {"on_each_member's_sign": {"agree": 3, "disagree": 0}, "on_each_pair's_order": {"agree": 2, "disagree": 0, "too_close_to_tell": 1}}, "PBE0-D3(BJ) against ωB97M-V": {"on_each_member's_sign": {"agree": 3, "disagree": 0}, "on_each_pair's_order": {"agree": 2, "disagree": 0, "too_close_to_tell": 1}, "mean_difference": -0.153, "mean_absolute_difference_as_percent_of_the_mean_size": 6.8, "mean_absolute_difference_in_changes_between_members_as_percent_of_their_mean_size": 17.5}, "r²SCAN-D4 against ωB97M-V": {"on_each_member's_sign": {"agree": 3, "disagree": 0}, "on_each_pair's_order": {"agree": 2, "disagree": 0, "too_close_to_tell": 1}, "mean_difference": -0.257, "mean_absolute_difference_as_percent_of_the_mean_size": 11.5, "mean_absolute_difference_in_changes_between_members_as_percent_of_their_mean_size": 16.7}, "B2GP-PLYP-D3(BJ) against ωB97M-V": {"on_each_member's_sign": {"agree": 3, "disagree": 0}, "on_each_pair's_order": {"agree": 2, "disagree": 0, "too_close_to_tell": 1}, "mean_difference": 0.11, "mean_absolute_difference_as_percent_of_the_mean_size": 8.8, "mean_absolute_difference_in_changes_between_members_as_percent_of_their_mean_size": 42.1}, "CCSD(T) against ωB97M-V": {"on_each_member's_sign": {"agree": 3, "disagree": 0}, "on_each_pair's_order": {"agree": 2, "disagree": 0, "too_close_to_tell": 1}, "mean_difference": 0.18, "mean_absolute_difference_as_percent_of_the_mean_size": 8.0, "mean_absolute_difference_in_changes_between_members_as_percent_of_their_mean_size": 24.6}}}, {"quantity": "the peak of the total cross section for ionisation by electrons, in Å²", "methods_and_checks": ["The binary-encounter-Bethe (BEB) model, on PySCF's Hartree–Fock orbitals with its threshold moved to DFT's ionisation energy, or on G₀W₀'s levels from ωB97X-D3(BJ). Both have core potentials beyond Ne. On 1 measured peak cross section of a transition metal's compound, BEB on Hartree–Fock's levels is off by 0.30 Å² (2.0%), but that is too few to judge."], "members": [{"member": "Ir(OH)2", "note": "The quartet of Ir(OH)2 lies too close to its doublet to be sure of its spin. In ωB97M-V, Ir(OH)2 is a mixture of spins (⟨S²⟩ is 0.94, against 0.75 for a pure doublet), and no energy is corrected for that.", "BEB on Hartree–Fock's levels": 8.9, "BEB on G₀W₀'s levels": 11.0}, {"member": "IrO(OH)2", "BEB on Hartree–Fock's levels": 9.44, "BEB on G₀W₀'s levels": 11.5}, {"member": "IrO2(OH)2", "BEB on Hartree–Fock's levels": 9.95, "BEB on G₀W₀'s levels": 12.2}], "agreement": {"BEB on G₀W₀'s levels against BEB on Hartree–Fock's levels": {"on_each_member's_sign": {"agree": 3, "disagree": 0}, "on_each_pair's_order": {"agree": 3, "disagree": 0}, "mean_difference": 2.14, "mean_absolute_difference_as_percent_of_the_mean_size": 22.7, "mean_absolute_difference_in_changes_between_members_as_percent_of_their_mean_size": 18.1}}}, {"quantity": "the mean static electronic polarisability, in Å³", "methods_and_checks": ["ωB97M-V without its VV10 term, in PySCF, with all electrons in x2c-TZVPPall and diffuse functions. The polarisability is the electronic part alone, from the dipole in small static fields. The check that follows covers only the members that are marked as within it. On 16 measured polarisabilities (of hydrides, halides, three metallocenes and OsO4), ωB97M-V is off by a mean of 0.31 Å³ (3.6%), which passes the limit of 6% that was set beforehand, as do its trends."], "members": [{"member": "Ir(OH)2", "note": "The quartet of Ir(OH)2 lies too close to its doublet to be sure of its spin. In ωB97M-V, Ir(OH)2 is a mixture of spins (⟨S²⟩ is 0.94, against 0.75 for a pure doublet), and no energy is corrected for that.", "ωB97M-V": 7.26}, {"member": "IrO(OH)2", "ωB97M-V": 7.41}, {"member": "IrO2(OH)2", "ωB97M-V": 8.22}]}]}